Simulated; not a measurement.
{"formula": "AgInTeS", "space_group": "Cc", "property": "surface energy and band edges", "of": {"face": "(1 1 0)", "terminations": ["Ag, with Te at 0.72 Å beneath it as cut", "Te, with In at 0.88 Å beneath it as cut"]}, "method": {"name": "r²SCAN+rVV10 on a slab, with HSE06 for the band edges that are marked so", "program": "dft", "known_error": "In our tests on ten faces, ionisation energies were on average 0.4 eV off in HSE06 and 0.8 in r²SCAN, and up to 1.1 and 1.7 too low (MgO), and seven faces' affinities 0.3 and 0.4 eV off on average, and up to 0.9 and 1.2; the surface energy is untested."}, "notes": ["The cut breaks 4.9 Ag–Te (2.78 to 2.82 Å), 2.4 Ag–S (2.52 Å) and 2.4 In–Te (2.79 Å) bonds per nm², for the two new faces together.", "The slab's two sides differ, so its energy and stress are their means, and any pair of numbers is in the order of the terminations.", "The slab is bare and stoichiometric. A learned potential (PET-OMat) chose its cut and starting positions, from which r²SCAN+rVV10 relaxed it, with its middle held. A reconstruction may have been missed.", "The values leave out spin–orbit coupling.", "The remaining notes are on the crystal's structure and ground state.", "r²SCAN+rVV10 puts Cu's and Ag's filled d levels too high, so such a compound's gap is typically 0.6 to 1.1 eV too narrow, and can close."], "caution": "Some of these results are doubtful; see the notes after them.", "values": {"mean_surface_energy_J_per_m2": 0.44, "ionisation_energy_eV": [5.45, 5.38], "electron_affinity_eV": [4.8, 4.73], "ionisation_energy_hse06_eV": [5.76, 5.69], "electron_affinity_hse06_eV": [4.61, 4.54], "mean_tensile_surface_stress_averaged_over_directions_N_per_m": 0.5, "outer_atoms_move_out_from_slab_middle_A": [{"Ag": -1.17}, {"Te": 0.01}]}, "structure": {"cell": {"a": 8.691, "b": 8.729, "c": 7.32, "beta": 124.99}, "sites": [["Ag", "4a", 0, 0.1568, 0], ["In", "4a", 0.0345, 0.3861, 0.5001], ["Te", "4a", 0.1433, 0.1172, 0.7469], ["S", "4a", 0.1464, 0.3856, 0.2531]], "relaxed_in": "r²SCAN+rVV10", "starting_structure": "a calculated one from the Open Quantum Materials Database", "slab": {"atoms": 32, "thickness_A": 22.1, "surface_cell": {"a": 6.16, "b": 7.32, "gamma": 113.9}}}, "ground_state": {"method": "r²SCAN+rVV10", "program": "dft", "energy_above_hull_meV_per_atom": 34, "magnetic_order": "none"}, "notes_on_the_results": {"notes": ["Relaxing moves Ag atoms by up to 1.4 Å, so the values are of a face that has rearranged, and may no longer end as it was cut."]}, "run_times": {"this_property": ["The learned potential PET-OMat, first guess at the structure, which DFT may not use (8 atoms): 8 s on 4 vCPUs (AMD EPYC).", "The learned potential PET-OMat, screening and relaxations of candidate slabs, 3 runs (at most 128 atoms): from 30 s (1 face) to 7.3 min (13 faces) on 16 vCPUs, summing to 8.5 min.", "r²SCAN+rVV10 single point, 13 runs (cell with vacuum): from 19 s (24 atoms, 9 k-points) to 57 s (40 atoms, 16 k-points) on 16 vCPUs (AMD EPYC), summing to 8.4 min.", "r²SCAN+rVV10 single point, 5 runs: from 21 s (8 atoms, 128 k-points) to 54 s (24 atoms, 9 k-points, cell with vacuum) on 4 vCPUs (AMD EPYC), summing to 3.3 min.", "r²SCAN+rVV10 relaxation in a fixed cell, 8 runs (cell with vacuum): from 39 s (24 atoms, 12 k-points, 5 steps) to 75 s (40 atoms, 12 k-points, 6 steps) on 16 vCPUs (AMD EPYC), summing to 7.5 min.", "r²SCAN+rVV10 single point with band energies, 4 runs (bands at 20 k-points, cell with vacuum): from 51 s (32 atoms, 20 k-points) to 2.0 min (40 atoms, 16 k-points) on 16 vCPUs (AMD EPYC), summing to 5.7 min.", "r²SCAN+rVV10 single point with band energies, 2 runs (8 atoms, bands at 1 k-point): 14 s (75 k-points) and 15 s (80 k-points) on 4 vCPUs (AMD EPYC).", "HSE06 single point with band energies (8 atoms, 75 k-points, bands at 1 k-point): 43 s on 16 vCPUs (AMD EPYC).", "HSE06 single point, 4 runs (24 atoms, 9 k-points, cell with vacuum): 8.4 to 13 min each on 16 vCPUs (AMD EPYC), summing to 47 min.", "Together these used 21 vCPU-hours.", "These runs were for 5 cuts of its faces together."]}}